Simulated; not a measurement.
{"formula": "LiPuS2", "space_group": "R-3m", "property": "effective masses", "method": {"name": "r²SCAN without spin–orbit coupling or phonons, as the bare bands' conductivity masses, averaged over each edge's carriers at 300 K", "program": "The DFT code and BoltzTraP2 26.3.1", "known_error": "We have no test on magnets or on bands as narrow as its electrons', whose masses depend strongly on the functional, and whose real carriers often hop as small polarons."}, "notes": ["A carrier's mass is the harmonic mean over directions.", "The distance to the next band is the least at one k-point, among the states within 0.1 eV of the edge.", "The masses are averaged over magnetic domains.", "A density-of-states mass is that of one band with both spins which would hold as many carriers.", "The moments are held in their order, which a real crystal may have lost at 300 K. Another order, even of nearly the same energy, can halve or double a heavy mass.", "Values are capped at 50 mₑ. A heavier mass is only rough, and the interpolation's noise can make it far too light.", "In reality an actinide's 5f bands are much changed by spin–orbit coupling and by correlation, which are left out, so the figures for any edge that is made of them are only a rough guide.", "Coordinates of k are in the reciprocal axes of the conventional cell.", "The remaining notes are on the crystal's structure and ground state.", "A partly filled 5f shell has several states in r²SCAN, and a calculation can end in one that is up to 0.1 eV per atom above the lowest, with another gap and another ranking of the magnetic orders.", "r²SCAN puts the filled 5f levels of plutonium too high and the empty ones too low, so the real gap may be much wider than r²SCAN's.", "r²SCAN can choose the wrong magnetic order, or give one to a crystal that really has none."], "caution": "Some of these results are doubtful; see the notes after them.", "values": {"electron_mass_mₑ": 12, "electron_masses_by_direction_mₑ": {"in the ab plane": 8.6, "along c": "over 50"}, "electron_density_of_states_mass_mₑ": 18, "effective_density_of_conduction_states_at_300_K_per_cm3": 1.9e+21, "conduction_bottom_at": "zone-boundary point k = (0.5, 0, 0.5)", "distance_to_the_next_conduction_band_of_its_spin_eV": 0.02, "distance_to_the_conduction_bottom_of_the_other_spin_eV": 0.99, "hole_mass_mₑ": 0.69, "hole_masses_by_direction_mₑ": {"in the ab plane": 0.48, "along c": 4.1}, "hole_density_of_states_mass_mₑ": 0.66, "effective_density_of_valence_states_at_300_K_per_cm3": 1.4e+19, "valence_top_at": "Γ", "distance_to_the_next_valence_band_of_its_spin_eV": 0.61, "distance_to_the_valence_top_of_the_other_spin_eV": 2.05}, "structure": {"cell": {"a": 4.024, "c": 18.442}, "sites": [["Li", "3a", 0, 0, 0], ["Pu", "3b", 0, 0, 0.5], ["S", "6c", 0, 0, 0.2508]], "relaxed_in": "r²SCAN", "starting_structure": "a calculated one from the Alexandria database"}, "ground_state": {"method": "r²SCAN", "program": "dft", "energy_above_hull_meV_per_atom": 14, "magnetic_order": "ferromagnetic", "kind_of_order_is_decided_in_this_method": false}, "notes_on_the_results": {"notes": ["Electrons, whose edge lies at the zone-boundary point k = (0.5, 0, 0.5): 8.55 mₑ in the ab plane and 55 along c, with a harmonic mean of 11.9. Their density-of-states mass, that of one band with both spins which would hold as many carriers as all their valleys do, is 17.8 mₑ. At the edge's own wavevector, the next band of its spin lies 0.32 eV higher. Among the states within 0.1 eV of the edge, that vertical distance falls to about 0.02 eV. The other spin's edge lies about 0.99 eV higher.", "HSE06 puts the conduction bottom at zone-boundary point k = (0, 0.5, 1), so the electrons' masses may differ from these.", "The gap of these bands, 0.28 eV, is well under HSE06's, 1.34, so their edges may be other states than the real ones, or have other shapes.", "The remaining notes are on the crystal's structure and ground state.", "The ground state's moments on plutonium are the spins alone, without the orbital moments that spin–orbit coupling brings. The real moments on plutonium, and their order, may be quite different, or they may vanish.", "The gap depends on the magnetic order: on the k-points of the final runs in r²SCAN, an order with opposed spins at +7.2 meV per Pu has a gap about 0.6 eV wider than the given order's.", "A distortion to a lower symmetry strains the crystal by up to 0.6%, which is averaged out in the structure that is given."]}, "run_times": {"this_property": ["r²SCAN single point with band energies, 2 runs (4 atoms, 405 k-points, spin-polarised): 51 s (bands at 1 k-point) and 58 s (bands at 171 k-points) on 4 vCPUs (Intel Xeon).", "r²SCAN single point with band energies, 4 runs (4 atoms, 405 k-points, spin-polarised): from 25 s (bands at 260 k-points) to 29 s (bands at 306 k-points) on 16 vCPUs (Intel Xeon), summing to 1.8 min.", "BoltzTraP2, band interpolation and Boltzmann transport (4 atoms, 4 bands, 697 irreducible k-points): 15 s on 4 vCPUs (AMD EPYC).", "Together these used 37 vCPU-minutes."]}}